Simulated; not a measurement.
{"formula": "ErPdP", "space_group": "Pnma", "property": "electron–phonon coupling and superconductivity", "method": {"name": "An attempt at harmonic phonons and their coupling to the electrons by linear response in r²SCAN, without spin–orbit coupling, and then at the isotropic Eliashberg equations, with an assumed μ* of 0.13, the conventional value (arXiv:cond-mat/9604124), which we take at the phonons' root mean square energy", "program": "our DFT code", "known_error": "In our tests on 39 superconductors it gave 0.3 to 5.5 times the measured transition temperature, and typically 1.3 times, on 20 its λ was typically 1.5 times the value inferred from experiment, and a few metals that hardly superconduct, or don't, got transitions of up to 12 K, but no crystal in those tests has 4f moments. Those runs had passed the checks that this one failed."}, "notes": ["Our DFT code relaxed the crystal again in r²SCAN, where its volume is the same. Linear response gave its harmonic phonons and their coupling to the electrons, on a mesh that stands for a supercell 13 Å wide. The electrons' smearing of 0.4 eV, with which the phonons were calculated, can hide a weak charge-density wave. For the sums over the Fermi surface, the phonons and their coupling were interpolated onto a much denser mesh.", "The 4f moments of Er, which would break the pairs and could remove any transition, are left out.", "The remaining notes are on the crystal's structure and ground state.", "Er is calculated as trivalent, with its 4f electrons held in the core, so their moment and levels are left out. Its PAW file is pslibrary's, regenerated with an added f projector that was set by agreement with VASP."], "caution": "Some of these results are doubtful; see the notes after them.", "structure": {"cell": {"a": 6.867, "b": 3.965, "c": 7.685}, "sites": [["Er", "4c", 0.032, 0.25, 0.1887], ["Pd", "4c", 0.1484, 0.25, 0.5616], ["P", "4c", 0.2475, 0.25, 0.8773]], "relaxed_in": "r²SCAN", "starting_structure": "a calculated one from the Materials Project"}, "values": {"electron_phonon_coupling_lambda": null, "superconducting_temperature_without_4f_moments_K": null}, "ground_state": {"method": "r²SCAN", "program": "our DFT code", "energy_above_hull_meV_per_atom": 0, "magnetic_order_without_4f_moments": "none"}, "notes_on_the_results": {"notes": ["No value is given. It is a semimetal or a poor metal, with a plasma energy of 0.4 eV in r²SCAN, whose few carriers depend too much on the functional and the mesh. There were 2 runs, in which the phonons' mesh, the k-points and the Fermi surface's mesh stood for supercells of the following widths. At 11, 33 and 88 Å, the run couldn't be completed. At 13, 39 and 104 Å, the plasma energy was too low, and λ was 0.019.", "The run's numbers follow all the same. They may be far off.", "Coupling: λ = 0.02, with 0.01 states per eV per atom at r²SCAN's Fermi level. The density of states is averaged over much less than 0.1 eV, and a mean over that range differs from it. The phonons that couple have a logarithmic mean of 17.3 meV and a root mean square of 23.0 meV, so λ⟨ω²⟩ = 10 meV². That product goes inversely as the mass of the atoms that move, so it weighs light atoms most, and compares the strength of scattering only between crystals of like masses. The highest phonon is 41.3 meV.", "Phonons under 15.0 meV give half of λ. By wavevector, the 2% of the zone that couples most strongly gives half. The three lowest of the 36 branches give 7%. By the atoms that move, Er gives 0.01, Pd gives 0.01 and P gives 0.01.", "Transition: the isotropic Eliashberg equations give none down to 0.1 K with an assumed repulsion of μ* = 0.13, or even 0.10.", "The coupling makes the electrons 1 + λ = 1.02 times as heavy, and with that their heat capacity over the temperature is γ = 0.06 mJ/(mol K²) per formula unit. The bands alone give a plasma energy of E = 0.4 eV and a Fermi speed of v = 0.37 × 10⁶ m/s, in the mean over directions. With no isotropic transition, no gap, penetration depth or coherence length is given.", "With an eighth of the points on the mesh for the Fermi surface, λ comes out 102% higher. That is usually mostly the coarser mesh's own error, and no error bar. The density of states on the mesh for the Fermi surface is 50% above the converged one, so λ is probably about as much too high. The figure that is given for the states at the Fermi level is the converged one, and not the mesh's. These numbers are from the run at 13, 39 and 104 Å. At q = (0, 0, 0.5), q = (0, 0.5, 0.5), q = (0.5, 0, 0) and q = (0.5, 0.5, 0) in the reciprocal axes of the cell that is given, where a distortion would double the primitive cell, the phonons are merely interpolated, so an instability there could be missed. The usual correction of the interpolated phonons, from a finer mesh of k-points, couldn't be had, so they are interpolated plainly, which can put λ a fifth or more off.", "The remaining notes are on the crystal's structure and ground state.", "Learned potentials relaxed some other structures of this formula and put them higher, and DFT didn't calculate them, so one may still be lower.", "The ground state's bands, in r²SCAN, touch or overlap only slightly, and that functional can close a real gap."]}, "run_times": {"this_property": ["Our DFT code, r²SCAN single point, 2 runs (12 atoms): 12 s (54 k-points) and 21 s (192 k-points) on 4 vCPUs (Intel Xeon).", "Our DFT code, r²SCAN single point (12 atoms, 450 k-points): 15 s on 16 vCPUs (Intel Xeon).", "Our DFT code, r²SCAN relaxation (12 atoms, 90 k-points, 3 steps): 28 s on 4 vCPUs (Intel Xeon).", "Our DFT code, r²SCAN DFPT electron–phonon coupling with its ground state, Boltzmann resistivity and Eliashberg equations, stopped by an error (12 atoms, 216 k-points, 8-point q-mesh): 40 min on 60 vCPUs (Intel Xeon).", "Our DFT code, r²SCAN DFPT electron–phonon coupling with its ground state, Boltzmann resistivity and Eliashberg equations (12 atoms, 216 k-points, 8-point q-mesh, 4,096-point fine k- and q-mesh): 61 min on 60 vCPUs (Intel Xeon).", "Together these used 101 vCPU-hours."]}}